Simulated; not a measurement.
{"formula": "Ca4RuSn", "space_group": "C2/c", "property": "orbital make-up of the electronic states", "method": {"name": "r²SCAN, with Löwdin's projections of the states", "program": "our DFT code", "known_error": "In our tests on 61 crystals, our DFT code and VASP agreed within 0.05 eV on a centre and 1 point on a share nine times in ten, but another choice of orbitals often changes a share by 10 to 60% of itself, and typically moves a centre by 0.1 eV, or by 0.3 for an early metal's d and 0.7 for a metal's p."}, "notes": ["Our DFT code projects the states on free atoms' orbitals, made orthogonal by Löwdin's method, and our own script averages over energy, so counts and shares are approximate.", "A shell's centre is the mean energy of the middle 80% of its filled states, over all its element's atoms, and its marks are the means around their 10% and 90% points. Its count includes its share of the bonds, so a formally empty shell has one too.", "Energies are from the Fermi level, and states are counted down to −12 eV, or −17 for Sn 5s and Sn 5p. A shell may have gaps between its marks, so its centre is a mean and needn't be a level. Weight in a distant band can pull a mark far out, and the centre too.", "Densities of states are of both spins, and are converged to about 5%, except beside narrow peaks and in dips. Those at the Fermi level are averaged over about 0.1 eV, so beside a steep edge they take in its tail.", "The rest of the states lies in shells that aren't named, such as most elements' outer s, or in no orbital, as between the atoms. Most metals' empty p shells aren't projected on, so their neighbours' counts and shares take in part of that weight.", "The empty d shell of Ca is projected on for the shares, and not for the counts.", "The d shell of Ca is wide enough to take in part of the neighbours' states, so its weight at the Fermi level can be too high.", "These states are calculated without spin–orbit coupling, which would split Sn 5p.", "The remaining notes are on the crystal's structure and ground state.", "The magnetic orders were compared without spin–orbit coupling, which is strong on Ru, and can change which is lowest.", "r²SCAN can give a metal moments that are too large, or that the real one lacks, and can choose the wrong order."], "caution": "The crystal's structure or ground state is in some doubt; see the notes after the results.", "values": {"filled_shells": {"Ru 4d": {"electrons_per_atom": 8.0, "centre_eV": -1.57, "lower_mark_eV": -2.6, "upper_mark_eV": -0.7}, "Sn 5s": {"electrons_per_atom": 1.7, "centre_eV": -7.19, "lower_mark_eV": -7.5, "upper_mark_eV": -4.9}, "Sn 5p": {"electrons_per_atom": 4.4, "centre_eV": -1.7, "lower_mark_eV": -2.8, "upper_mark_eV": -0.8}}, "states_at_the_fermi_level_per_eV_per_atom": 0.5, "mean_states_per_eV_per_atom_in_ranges_from_the_fermi_level": {"−1.5 to 0 eV": 0.86, "−0.3 to 0 eV": 0.48, "0 to 0.3 eV": 0.55, "0 to 1.5 eV": 0.74}, "shares_at_the_fermi_level_percent": {"Ca 3d": 43, "Ru 4d": 16, "Sn 5p": 12, "Sn 5s": 1, "the rest": 28}, "states_at_the_fermi_level_per_eV_per_atom_of_its_element": {"Ca 3d": 0.33, "Ru 4d": 0.49, "Sn 5s": 0.022, "Sn 5p": 0.37}}, "structure": {"cell": {"a": 9.194, "b": 14.344, "c": 5.675, "beta": 110.07}, "sites": [["Ca", "8f", 0.1183, 0.1683, 0.0626], ["Ca", "8f", 0.2044, 0.4331, 0.3462], ["Ru", "4e", 0, 0.002, 0.25], ["Sn", "4e", 0, 0.6353, 0.25]], "relaxed_in": "r²SCAN", "starting_structure": "a calculated one from the Alexandria database"}, "ground_state": {"method": "r²SCAN", "program": "our DFT code", "energy_above_hull_meV_per_atom": 90, "magnetic_order": "ferromagnetic", "kind_of_order_is_decided_in_this_method": false}, "notes_on_the_results": {"notes": ["Within 1.5 eV of the Fermi level the density of states, per eV and atom and averaged over about 0.1 eV, is highest (1.69) at −1.30 eV. It stays above half of that from −2.18 to −0.83 eV, which reaches beyond those 1.5 eV. Within 1.5 eV of the Fermi level it is lowest (0.43) at −0.65 eV.", "The remaining notes are on the crystal's structure and ground state.", "In the search of magnetic orders, one start lost its moments as it relaxed, and ended about 29 meV per atom below the ground state that is given, in another structure. So the crystal has a lower form."]}, "run_times": {"this_property": ["Our DFT code, r²SCAN single point with density of states, 4 runs (12 atoms, 1,053-point k-mesh for the density of states, spin-polarised): from 2.6 min (175 k-points) to 3.8 min (640 k-points) on 16 vCPUs, summing to 13 min.", "Of these, the runs added for the analysis of the shells (methods run: r²SCAN) used 1.7 vCPU-hours.", "Of these, the runs added for the analysis of the Fermi level (methods run: r²SCAN) used 1.8 vCPU-hours.", "A calculation may also rest on runs that weren't added for it."]}}